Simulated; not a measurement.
{"formula": "K2TlUS4", "space_group": "P2/m", "property": "refractive index and optical absorption", "method": {"name": "r²SCAN+rVV10 by independent particles, moved to HSE06's gap, without excitons, local fields, phonons or spin–orbit coupling", "program": "dft", "known_error": "We have no test on magnets, and in our tests on 54 other crystals with direct gaps over 1.2 eV, it missed the refractive index measured below the gap by 3% on average."}, "notes": ["In a magnet one shift for all transitions is crude, and those within an ion's own shell, which colour many such crystals, are missing. With Tl and uranium, spin–orbit coupling could lower the edge by anything from almost nothing to about 1.2 eV, and no value from this spectrum is corrected for that. If p, d or f levels of Tl and uranium form a band edge, spin–orbit coupling mixes them, which can brighten a weak or forbidden transition, though not one that parity forbids, and can shrink the spread between polarisations. r²SCAN+rVV10 misplaces the f levels of uranium, so the transitions from or to them are unreliable.", "Spin–orbit coupling, which is left out, splits a partly filled f shell, and may change the gap and this spectrum markedly.", "The onsets share the error of HSE06's gap. We have no test on such magnets, and in our tests on four magnetic dioxides of actinides HSE06 missed the measured gap by 0.3 eV on average.", "The remaining notes are on the crystal's structure and ground state.", "A partly filled 5f shell has several states in r²SCAN, and a calculation can end in one that is up to 0.1 eV per atom above the lowest, with another gap and another ranking of the magnetic orders.", "The ground state's moments on uranium are the spins alone, without the orbital moments that spin–orbit coupling brings. The real moments on uranium, and their order, may be quite different, or they may vanish.", "r²SCAN puts the filled 5f levels of uranium too high and the empty ones too low, so the real gap may be much wider than r²SCAN's.", "With spin–orbit coupling a gap in r²SCAN+rVV10 is usually too narrow, so it needn't be nearer the real one than the gap without.", "r²SCAN+rVV10 can choose the wrong magnetic order, or give one to a crystal that really has none."], "caution": "Some of these results are doubtful; see the notes after them.", "values": {"refractive_index_at_long_wavelengths": 2.37, "electronic_permittivity": 5.63, "refractive_index_at_589_nm": 2.59, "refractive_index_at_589_nm_by_polarisation": {"at 29° from a": 2.3, "along b": 2.58, "at 10° from c": 2.87}, "birefringence_at_long_wavelengths": 0.386, "birefringence_at_589_nm": 0.578, "abbe_number": null, "onset_of_direct_absorption_at_1_per_μm_eV": 1.86, "onset_above_band_gap_eV": 0.27, "onset_of_direct_absorption_at_10_per_μm_eV": 2.72, "direct_absorption_at_589_nm_per_μm": 2.0, "efficiency_of_an_ideal_solar_cell_0.5_μm_thick_by_direct_absorption_percent": 20.8}, "structure": {"cell": {"a": 7.44, "b": 4.142, "c": 7.662, "beta": 108.72}, "sites": [["K", "1a", 0, 0, 0], ["K", "1f", 0, 0.5, 0.5], ["Tl", "1e", 0.5, 0.5, 0], ["U", "1g", 0.5, 0, 0.5], ["S", "2m", 0.2952, 0, 0.7065], ["S", "2n", 0.2971, 0.5, 0.2973]], "relaxed_in": "r²SCAN+rVV10", "starting_structure": "a calculated one from the Alexandria database"}, "ground_state": {"method": "r²SCAN+rVV10", "program": "dft", "energy_above_hull_meV_per_atom": 26, "magnetic_order": "antiferromagnetic"}, "notes_on_the_results": {"notes": ["Every transition is moved up by 0.82 eV, which makes the least direct gap 1.66 eV, as in HSE06. The band gap in HSE06 is 1.59 eV, and without phonons nothing is absorbed between the two.", "The transition across r²SCAN+rVV10's least direct gap is forbidden or nearly so: its Kane energy 2|p|²/m is under 0.01 eV. The first transition at that point whose mean Kane energy is 1 eV or more lies 2.69 eV higher.", "Some polarisation reaches 1 per μm at 1.79 eV, and at 2.58 eV all of them do, a spread of 0.79 eV. The first polarisation lies along c and the last at 31° from a, 78° apart. In between, the strongest absorption falls back to 1.8 per μm, at 2.41 eV.", "Up to 9 eV, the mean ε₂, smoothed by 0.1 eV, has peaks of 0.57 at 2.2 eV, 4.0 at 3.5 eV and 9.3 at 5.2 eV.", "Light of 589 nm lies above the direct gap, so the index there is the real part of a complex one, which we haven't tested and which can change fast with the wavelength. The mean index rises by 0.2308 from 656 to 486 nm, for an Abbe number of 6.9, which doesn't count, since the crystal absorbs at or near those wavelengths.", "Sunlight (AM1.5G) offers 25.7 mA/cm² above the band gap of 1.59 eV, of which a film 500 nm thick on a mirror, with no reflection at its front, absorbs 17.6 by direct transitions. With only the radiative loss of a perfect absorber with that gap, a film's efficiency would be 20.8%."]}, "run_times": {"this_property": ["HSE06 single point with band energies (16 atoms, 24 k-points, bands at 5 k-points, spin-polarised): 11 min on 16 vCPUs (Intel Xeon).", "HSE06 single point with band energies (16 atoms, 24 k-points, bands at 5 k-points, spin-polarised): 4.3 min on 32 vCPUs (Intel Xeon).", "PBEsol+U single point, 2 runs (16 atoms, 6 k-points, spin-polarised): 16 to 27 s each on 4 vCPUs (Intel Xeon).", "PBEsol+U search for the lowest filling of the orbitals (16 atoms, 6 k-points, spin-polarised, light settings): 32 s on 4 vCPUs (Intel Xeon).", "r²SCAN+rVV10 single point with independent-particle optics, 2 runs (16 atoms, 105 k-points, spin-polarised): 98 s (1 k-point for the optics, 49 empty bands) and 16 min (104 empty bands, k·p interpolation between the k-points) on 16 vCPUs (Intel Xeon).", "Together these used 10 vCPU-hours."]}}